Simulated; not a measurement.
{"formula": "ZnWO3F2", "space_group": "Cmcm", "property": "point defect", "of": {"defect": "Al on Zn's site"}, "method": {"name": "HSE06 supercell at one k-point, with the atoms held where r²SCAN left them after a search in PBEsol, and corrected for its size", "program": "VASP 6.6.1, with our DFT code for the band gap and the permittivities, and pydefect 0.10.1 for the correction"}, "notes": ["Charges from +1 to −1 were calculated, in a supercell of 70 atoms whose images lie 9.6 Å apart. There, at one mean-value k-point, away from Γ, VASP relaxed ten defect structures with PBEsol, and then, with r²SCAN, the best at each charge that the defect held. A relaxation stops, often at its first step in the second functional, once it is predicted to gain under 4 meV more in the first or 8 meV in the second, and that gain is counted. One that runs out of steps may have up to 50 meV left. The size correction (after Kumagai and Oba) uses a static permittivity of 9 to 62 by axis.", "Only the nearest neighbours are listed, so longer bonds may be left out.", "In such a compound of W, HSE06's gap may be too wide as well as too narrow, and the levels' depths err with it.", "The remaining notes are on the crystal's structure and ground state.", "In a wide-gap oxide of Ti, V, Nb, Ta, Mo or W, the gap in r²SCAN is typically 0 to 15% below the measured edge of absorption, by our tests."], "caution": "Some of these results are doubtful; see the notes after them.", "structure": {"cell": {"a": 3.655, "b": 10.042, "c": 9.627}, "sites": [["Zn", "4a", 0, 0, 0], ["W", "4c", 0, 0.2686, 0.25], ["O", "4c", 0, 0.8136, 0.25], ["O", "8f", 0, 0.157, 0.11], ["F", "8f", 0, 0.4296, 0.1095]], "relaxed_in": "r²SCAN", "starting_structure": "a calculated one from the Open Quantum Materials Database"}, "values": {"host_band_gap_eV": 5.04, "stable_charges": [1, 0], "further_charges_may_be_stable": true, "transition_levels": [{"charges": "+1/0", "above_valence_band_eV": null, "below_conduction_band_eV": null}]}, "ground_state": {"method": "r²SCAN", "program": "our DFT code", "energy_above_hull_meV_per_atom": 14, "magnetic_order": "none"}, "notes_on_the_results": {"notes": ["VASP then ran HSE06 on two of the defect's structures and on the perfect cell, with the atoms held. Those are the states that were stable in r²SCAN or might become so, and the hybrid hasn't tested any other charge. The valence-band top is the perfect cell's highest level, moved by r²SCAN's step from its k-point to the true top, and the gap of 5.0 eV is HSE06's by our DFT code. These values leave out spin–orbit coupling, which narrows the ground state's gap by 0.03 eV.", "As the Fermi level rises through the gap, the defect's charge goes from +1 to 0. (+1/0) isn't settled: at a charge of 0, the study in r²SCAN, with self-interaction taken out, traps its electron, and the hybrid binds it less than that study does, and by under 0.6 eV if at all, on a structure from that study. It isn't known whether the defect can turn negative.", "Counting from the valence-band top, the study from r²SCAN's energies, in the same gap, has (+1/0) at 4.48 eV. That study's energy at a charge of 0 isn't plain r²SCAN's, whose self-interaction tends to spread a carrier. The trapped electron's energy is taken from its orbital, as calculated in the same structure without that carrier.", "At a charge of +1, it has 4 F at 1.85 Å and 2 O at 1.88 Å, where Zn had 2 O at 1.90 Å and 4 F at 2.22 Å.", "With self-interaction taken out, the study in r²SCAN traps an electron 0.56 eV from the conduction-band bottom, at a charge of 0. Methods can differ by half an eV or more on such a carrier, even on one structure.", "At a charge of −1 the extra electrons spread widely from each of the search's usual starting structures that settled in PBEsol, whose conduction band lies too low. So four distorted starting structures were relaxed again at a k-point where that band lies 0.12 eV higher. None gave a settled structure with those electrons localised in the gap. A DX centre isn't ruled out.", "These further numbers aren't settled. A state at a charge of 0 isn't counted, since a carrier is bound less than in r²SCAN with its self-interaction taken out. If it is counted, then by HSE06's own states, at +1 and 0, (+1/0) lies 0.21 eV below the conduction-band bottom.", "No starting structure put a second electron into the first one's distortion, so a state with two may lie lower than any here, which would deepen its level or add one.", "The remaining notes are on the crystal's structure and ground state.", "The crystal's relaxation began in space group P2_1/m with 14 atoms in the primitive cell, and ended within 0.03 Å of the higher symmetry of space group Cmcm."], "on_the_method": {"known_error": "Twenty donors' levels were 0.13 eV from measured ones on average, but the eight deeper than 0.1 eV were 0.3 off and the worst 1.2."}}, "run_times": {"this_property": ["Our DFT code, r²SCAN single point, 2 runs (14 atoms): 8 s (60 k-points) and 16 s (234 k-points) on 4 vCPUs (AMD EPYC).", "Our DFT code, HSE06 single point with band energies (14 atoms, 30 k-points, bands at 7 k-points): 61 s on 16 vCPUs (AMD EPYC).", "Our DFT code, r²SCAN single point with band energies (14 atoms, 108 k-points, bands at 4 k-points): 12 s on 4 vCPUs (AMD EPYC).", "Our DFT code, r²SCAN DFPT Γ-point phonons, permittivity and Born charges with their ground state (14 atoms, 60 k-points, further k-points of its own for the field's response): 36 s on 16 vCPUs (AMD EPYC).", "pydefect, finite-size charge corrections, 17 runs: 2 to 4 s each on 4 vCPUs, summing to 46 s.", "Its runs, timed or not, include those on the perfect crystal, and the semilocal search for the defect's structures."]}}